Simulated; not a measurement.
{"step": "SiH2I2* → SiH2I* + I*", "covered_by": "CH3O*, 12 in the cell, or 7.8 a nm²", "face": "NbSi₂(10-12)", "about": "Part of a network of reactions for the thermal atomic layer deposition of NbSi2 on itself. The slab was cut from the crystal at rev-vdW-DF2's lattice (a = 4.810, c = 6.607 Å), and is 7.6 Å thick, with its lowest 52% of atoms held and Si outermost. In rev-vdW-DF2 it had the lowest surface energy, by only 1 to 3%, of 24 endings of 6 low-index faces that aren't polar, each in its smallest cell, at chemical potentials midway between those of the film's equilibria with its two neighbouring solids. In rev-vdW-DF2's tests of this slab with Cl, CO and an adatom, a finer k-mesh than the energies' moved an energy of adsorption by up to 0.006 eV (0.5%), a wider cell (where the site was the same) by 0.01 eV (1.0%), and more held layers by 0.03 eV (2.5%), where the percentages are of those energies' mean size.", "method": "Plane-wave PAW DFT in our DFT code. rev-vdW-DF2 made the structures and vibrations, from starts that learned potentials proposed, and r²SCAN+rVV10, optB88-vdW and RPBE are single points on those structures. optB88-vdW is close kin to rev-vdW-DF2, so their agreement shows little. RPBE has no dispersion, so it binds large fragments too weakly, to the slab and to each other. A star marks what is adsorbed. Energies are electronic, with no zero-point energy unless they say so. PET-MAD ran with D3 dispersion. The slab is Nb27Si60, with its lowest 45 atoms held, in a cell of 1.53 nm² by 27.5 Å, with a dipole correction. Its k-mesh is 2×2 shifted for structures and 3×3 shifted for energies, which are extrapolated from a Gaussian smearing of 0.2 eV. Each energy had a search for lower electronic states. rev-vdW-DF2's also tested for a magnet, and the other methods have spin only where it found one. In a bond or a structure the slab's atoms are marked (s) and the layer's (l), and z is from the slab's highest atom under the layer alone. Atoms count as bonded within 1.22 times the sum of their covalent radii plus 0.1 Å, and hollows of different stacking aren't told apart. Wavenumbers are with the slab held still, so by the reduced mass the stretch of a bond to one of its atoms is too low, by up to about half where that atom is much the lighter. The layer is held still too, so the stretch of a heavy atom's bond to one of its light atoms can be several times too low. The layer's copies are spectators, and whatever the equation names is added to them. Every structure has that same count, which stay whole on the slab but are arranged anew, and its energy is taken against the layer alone, as its own search arranged it, which needn't be the lowest way. What is added can squeeze the spectators into the rest of a small cell, which can cost more than on a wide face at this coverage. Only a metal atom that is added, bare or in a complex, may bond to spectators, and not if one of its ligands is their like. Any other bond to one counts as another species, and so as another step. Whether such a layer would form, or last at a process's temperature, isn't tested here. Each reactant and product is at its lowest found, in a cell of its own with the whole layer. But SiH2I2* was sought by landing the free molecule, so a lower form may lie behind a barrier. A path may pass through such a form, and the values still count from the given one.", "the_layer_alone_in_rev-vdW-DF2": {"copies_by_their_bonds": {"O to 1 Nb and 1 Si": 9, "O to 1 Si": 3}, "it_rebuilds_the_face": "It moves atoms of the slab by up to about 1.1 Å."}, "search": "The learned potential PET-MAD began 18 scans and 40 guesses with the bonds half made, tried tops in 112 further arrangements of the spectators, and refined the lowest. DFT tried 4 of its lowest paths, and a lower one may exist. Moves between sites, of the spectators too, are taken to be faster than the step.", "known_errors": ["Against 15 barriers of small molecules on Ru, Rh, Ir and NiAl, derived from measurements (three are those of functionals that match molecular beams, one of them RPBE), the mean absolute error was 0.41 eV (46% of the mean size) in rev-vdW-DF2, 0.50 (55%) in r²SCAN+rVV10, 0.35 (39%) in optB88-vdW and 0.16 (18%) in RPBE. On average rev-vdW-DF2 put the 7 from the gas 0.56 eV (77%) too low, the 5 splittings on the surface 0.29 eV (31%) too low and the 3 recombinations 0.28 eV (22%) too high. In rev-vdW-DF2, 29 differences between them of over 0.2 eV (0.87 on average) were 58% off, and 86% had the right sign. So rev-vdW-DF2 missed our pass mark (0.2 eV and 25%, with differences under 50% off and 85% right in sign). RPBE met it. Trends between faces are barely tested. No measured case had a halogen, a precursor or a large ligand, or was on Mo or a silicide.", "That check is of clean faces. Among spectators only two values were checked, water's binding among O on Ru and CO's barrier to burning among O on Rh (with 0.44 of a layer, against the measured 0.5), and the mean absolute error was 0.18 eV (20% of the mean size) in rev-vdW-DF2, 0.33 (37%) in r²SCAN+rVV10, 0.18 (21%) in optB88-vdW and 0.27 (30%) in RPBE. These are too few for a pass.", "A lower arrangement may exist. A fragment that is no step's reactant has seldom had such a start.", "Of 161 random states and tops on covered faces, a search twice as long from another seed found one lower by over 0.1 eV for 29 (18%), by 1.12 eV at most, and only a higher one for 25. It found one for 1 of the 2 that had none.", "In 14 random cases with no spin in the narrower cells, VASP's r²SCAN+rVV10 gave the saddles' heights over their two ends within 0.008 eV of this program's on average (1.0% of their mean size), and 0.04 eV at worst."], "outcome": "The top is a saddle that was converged on DFT's forces, with a negative curvature along its mode. DFT relaxations from its two sides gave the structures before and after it. Those could stop at 0.05 eV/Å, so either may be a shelf and no true minimum.", "top_above_the_reactants_eV": {"covered": {"rev-vdW-DF2": 2.84, "r²SCAN+rVV10": 2.83, "optB88-vdW": 2.91, "RPBE": 4.93, "range": "2.10 eV, 62% of their mean size (0.08 eV without RPBE)"}, "clean": {"rev-vdW-DF2": 0.02, "r²SCAN+rVV10": 0.0, "optB88-vdW": 0.02, "RPBE": 0.06}}, "top_above_the_free_molecule_eV": {"covered": {"rev-vdW-DF2": 2.47, "r²SCAN+rVV10": 2.43, "optB88-vdW": 2.38, "RPBE": 5.11, "range": "2.73 eV, 88% of their mean size (0.09 eV without RPBE)", "signs": "agree"}, "clean": {"rev-vdW-DF2": -1.55, "r²SCAN+rVV10": -1.6, "optB88-vdW": -1.48, "RPBE": -0.3}}, "top_above_the_products_eV": {"covered": {"rev-vdW-DF2": 2.08, "r²SCAN+rVV10": 2.02, "optB88-vdW": 1.91, "RPBE": 2.68, "range": "0.77 eV, 35% of their mean size (0.17 eV without RPBE)"}, "clean": {"rev-vdW-DF2": 0.84, "r²SCAN+rVV10": 0.86, "optB88-vdW": 0.71, "RPBE": 0.87}}, "reaction_energy_eV": {"covered": {"rev-vdW-DF2": 0.76, "r²SCAN+rVV10": 0.81, "optB88-vdW": 1.0, "RPBE": 2.25, "range": "1.49 eV, 124% of their mean size (0.24 eV without RPBE)", "signs": "agree"}, "clean": {"rev-vdW-DF2": -0.83, "r²SCAN+rVV10": -0.85, "optB88-vdW": -0.69, "RPBE": -0.81}}, "rise_of_the_top_from_the_clean_face_eV": {"rev-vdW-DF2": 4.02, "r²SCAN+rVV10": 4.03, "optB88-vdW": 3.86, "RPBE": 5.42, "range": "1.56 eV, 36% of their mean size (0.17 eV without RPBE)", "signs": "agree"}, "rates": {"about": "By transition-state theory, at kT/h over the highest in free energy of the top and the two sides, with no tunnelling, diffusion or count of equivalent paths. Where two fragments meet, a constant is per site, and is to be multiplied by both coverages. The adsorbate's atoms vibrate harmonically on a rigid slab, with imaginary modes and those under 50 cm⁻¹ raised to that, which understates the entropy of what is loosely bound. They leave out the layer's own vibrations and the entropy of its arrangements.", "°C": [200, 300, 400], "forward": {"rev-vdW-DF2_zero_point_change_to_the_top_eV": 0.0, "rev-vdW-DF2_prefactor_over_the_top_at_300_°C_per_s": "1.3e+11", "log10_rate_constant_per_s": {"rev-vdW-DF2": [-19.2, -13.9, -10.2], "r²SCAN+rVV10": [-19.0, -13.8, -10.1], "optB88-vdW": [-19.9, -14.5, -10.7], "RPBE": [-41.4, -32.2, -25.8], "range": [22.4, 18.4, 15.7], "range_without_RPBE": [0.9, 0.7, 0.6]}}, "backward": {"rev-vdW-DF2_zero_point_change_to_the_top_eV": 0.05, "rev-vdW-DF2_prefactor_over_the_top_at_300_°C_per_s": "1.4e+12", "log10_rate_constant_per_s": {"rev-vdW-DF2": [-10.6, -6.7, -3.9], "r²SCAN+rVV10": [-10.0, -6.1, -3.4], "optB88-vdW": [-8.8, -5.1, -2.6], "RPBE": [-17.0, -11.9, -8.3], "range": [8.2, 6.8, 5.7], "range_without_RPBE": [1.8, 1.6, 1.3]}}, "from_the_gas": {"about": "Of an ideal gas that is trapped at every collision, and then either leaves or takes this step, on 15 sites a nm². It assumes a free way to where the path begins, which may be a ready hole in the layer, so the real chance may be orders of magnitude lower.", "collisions_per_site_and_s_at_10_Pa": [4800.0, 4400.0, 4000.0], "log10_chance_per_collision_if_the_way_in_is_free": {"rev-vdW-DF2": [-32.5, -27.7, -24.3], "r²SCAN+rVV10": [-32.1, -27.4, -24.0], "optB88-vdW": [-31.6, -26.9, -23.7], "RPBE": [-60.7, -51.0, -44.1], "range": [29.1, 24.1, 20.4], "range_without_RPBE": [0.9, 0.8, 0.6]}}}, "in_rev-vdW-DF2": {"apart": {"SiH2I2*": "it lies clear of the slab", "I*": "I to 1 Nb and 1 Si", "SiH2I*": "Si to 2 Nb and 2 Si; H to 1 Nb (×2)"}, "along_the_path": {"before": {"eV_against_the_top_on_the_structures_mesh": -0.03, "parting_I1–Si2_Å": 2.62, "bonded": "Si to 1 Si; I to 2 Nb and 1 Si"}, "top": {"eV_against_the_top_on_the_structures_mesh": 0.0, "parting_I1–Si2_Å": 2.7, "bonded": "Si to 1 Si; I to 2 Nb and 1 Si"}, "after": {"eV_against_the_top_on_the_structures_mesh": -0.97, "parting_I1–Si2_Å": 5.13, "bonded": "I to 1 Nb and 1 Si; Si to 1 Nb and 1 Si"}}, "at_the_top": {"bonds_to_the_slab_Å": {"Si2–Si(s)": [2.42], "I5–Nb(s)": [2.96, 3.49], "I5–Si(s)": [3.08]}, "own_bonds_Å": {"I1–Si2": 2.7, "Si2–H3": 1.48, "Si2–H4": 1.5, "Si2–I5": 2.98}, "bader_charge_e": -0.68, "bader_charges_e": {"I1": -0.47, "Si2": 1.48, "H3": -0.64, "H4": -0.65, "I5": -0.4}, "work_function_eV": {"the_layer_alone": 2.75, "with_it": 3.38}, "wavenumbers_cm-1": "15 58 73 82 95 116 178 203 239 485 662 744 932 2090 2188", "to_the_nearest_spectators_Å": ["H4–H(l) 2.38", "Si2–H(l) 2.62", "I5–H(l) 2.76"], "structure_Å": "I1 0.00 0.00 2.36; Si2 1.72 2.04 1.94; H3 0.95 2.93 2.84; H4 2.88 1.60 2.79; I5 3.26 4.52 1.35; Si(s) 1.92 2.07 -0.47; Nb(s) 2.81 6.30 -1.63; Nb(s) 4.23 3.39 -1.21; Si(s) 5.21 5.69 -0.73; H(l) 5.15 0.90 2.61; H(l) -0.72 2.97 2.11; H(l) 5.52 5.71 2.40"}}, "notes": ["SiH2I2* is bound differently on the clean face (I to 2 Nb and 1 Si; Si to 1 Si; I to 1 Nb), so the two faces' values are of unlike states.", "In RPBE the reactant lies above the free molecule at this structure, so barriers and rates from that state mean little there."], "doubts": ["The barrier to getting through the layer from the gas has no estimate here, and may be what limits this step.", "Some of these results are doubtful; see the notes after them."], "notes_on_the_results": {"doubts": ["SiH2I2*, with the layer, moves an atom of the slab by about 1.07 Å, so it doesn't simply lie on the face as that was cut.", "On PET-MAD 17 of 112 starts of SiH2I2* broke up, so it may split where it reaches the slab, as most of those starts put it in a ready hole in the layer. Its state is only the lowest that stayed whole.", "In rev-vdW-DF2 3 of 5 starts of SiH2I2* on the clean face didn't stay as they were. The lowest of those became SiHI* + H* + I*, 0.62 eV below the given state, which may be short-lived.", "On PET-MAD 29 of 112 starts of SiH2I2* on the clean face broke up, so it may split as it lands. Its state is only the lowest that stayed whole.", "I*, with the layer, moves an atom of the slab by about 1.1 Å, so it doesn't simply lie on the face as that was cut.", "SiH2I*, with the layer, moves an atom of the slab by about 1.41 Å, so it doesn't simply lie on the face as that was cut.", "In rev-vdW-DF2 2 of 5 starts of SiH2I* didn't stay as they were. The lowest of those became SiH2* + I*, 0.66 eV below the given state, which may be short-lived.", "SiH2I* on the clean face is 0.26 eV higher in rev-vdW-DF2 in the lowest pose found with no bond past the usual limit.", "On a rigid slab the saddle has no imaginary mode, so its lowest one is left out of the rates.", "The top, with the layer, moves an atom of the slab by about 1.1 Å, so it doesn't simply lie on the face as that was cut."]}, "run_times": ["a search for a fragment's layers with the learned potential PET-MAD (197 atoms): 9,747 s on 16 vCPUs (AMD EPYC).", "anneals by molecular dynamics, and relaxations with a learned potential, and not DFT (147 atoms): 68 s on one shared H100.", "relaxations with a learned potential, and not DFT (147 atoms): 2 s on one shared H100.", "rev-vdW-DF2 relaxation of a slab in our DFT code, 5 runs (147 atoms): 166 to 458 s each on 16 vCPUs (AMD EPYC, Intel Xeon).", "rev-vdW-DF2 single point on a slab in our DFT code, with a search for lower electronic states, 4 runs (147 to 152 atoms): 52 to 1,412 s each on 16 vCPUs (AMD EPYC, Intel Xeon).", "a search for a fragment's poses with the learned potential PET-MAD (92 atoms): 843 s on 16 vCPUs (AMD EPYC).", "a search for a step's saddles with the learned potential PET-MAD, 2 runs (92 to 152 atoms): 706 to 2,839 s each on 16 vCPUs (AMD EPYC).", "a search for a fragment's poses among spectators with the learned potential PET-MAD (152 atoms): 3,104 s on 16 vCPUs (AMD EPYC).", "rev-vdW-DF2 search for a saddle and its ends in our DFT code, with the learned potential PET-MAD choosing the steps, 3 runs (152 atoms): 1,407 to 4,567 s each on 16 vCPUs (AMD EPYC, Intel Xeon).", "r²SCAN+rVV10 single point on a slab in our DFT code, with a search for lower electronic states, 2 runs (147 to 152 atoms): 177 to 303 s each on 16 vCPUs (AMD EPYC, Intel Xeon).", "optB88-vdW single point on a slab in our DFT code, with a search for lower electronic states, 2 runs (147 to 152 atoms): 63 to 153 s each on 16 vCPUs (AMD EPYC, Intel Xeon).", "RPBE single point on a slab in our DFT code, with a search for lower electronic states, 2 runs (147 to 152 atoms): 59 to 194 s each on 16 vCPUs (AMD EPYC, Intel Xeon).", "rev-vdW-DF2 force constants of an adsorbate by finite differences in our DFT code (152 atoms): 387 s on 16 vCPUs (AMD EPYC)."]}